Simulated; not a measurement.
{"formula": "Al2Sn(BO3)2F2", "space_group": "I4_1/amd", "property": "phonon spectrum", "method": {"name": "harmonic phonons by finite displacements in r²SCAN", "program": "The DFT code for the forces and phonopy 4.13 for the interpolation, with our own scripts for the force constants and sums", "known_error": "In our tests of r²SCAN on insulators without moments, the highest optical frequency at Γ, without any longitudinal shift, was typically 1.3% from the measured one (91 crystals) and the entropy at 298 K 1.2% (62), with nine in ten within about 6 and 4%, but one soft polar mode was 30% too low."}, "notes": ["The force constants are from frozen waves at 4 distinct wavevectors, on a superlattice that is at least 19 Å across.", "The LO–TO splitting is from Born charges and ε∞ found by perturbation theory with r²SCAN.", "The sums over the modes are given whether or not the crystal survives to each temperature, and leave out anharmonicity and thermal expansion.", "An instability between the calculated wavevectors could be missed, as could a weak one to a uniform strain.", "The Debye temperature is that of a Debye spectrum with the same mean frequency, and can lie far from the usual one, which rests on the sound waves.", "The dispersion's lines are in the reciprocal axes of the conventional cell, and run from Γ up to the wave that doubles the primitive cell. A point with * is interpolated, which is least sure for the lowest branches, and can make a real mode imaginary. At ζ = 0 the longitudinal modes have their shift for that direction. Only the lowest and the highest modes are listed, and … stands for the rest.", "Wavevectors q are in the reciprocal axes of the conventional cell.", "The values leave out spin–orbit coupling.", "The remaining notes are on the crystal's structure and ground state.", "The gap in r²SCAN is typically 20 to 30% too narrow, by our tests."], "values": {"has_imaginary_modes": false, "highest_frequency_cm-1": 1484, "optical_frequencies_at_gamma_cm-1": [67, 67, 84, 84, 93, 106, 106, 111, 112, 127, 127, 134, 142, 159, 159, 163, 175, 177, 182, 186, 186, 199, 205, 205, 206, 216, 216, 225, 225, 225, 225, 233, 237, 245, 250, 252, 265, 265, 265, 270, 273, 276, 279, 282, 303, 313, 313, 321, 321, 322, 325, 330, 330, 333, 338, 338, 361, 364, 370, 370, 378, 378, 384, 396, 398, 399, 399, 406, 407, 407, 411, 413, 419, 439, 439, 441, 441, 441, 441, 455, 457, 463, 463, 486, 490, 502, 506, 506, 516, 528, 536, 543, 543, 548, 548, 551, 554, 554, 564, 564, 579, 593, 593, 600, 606, 645, 655, 655, 672, 673, 673, 683, 683, 684, 692, 696, 696, 697, 697, 723, 726, 743, 751, 751, 754, 759, 760, 760, 767, 1013, 1013, 1015, 1032, 1036, 1036, 1038, 1047, 1284, 1288, 1300, 1305, 1305, 1308, 1308, 1329, 1354, 1354, 1360, 1361, 1389, 1429, 1429, 1483], "frequencies_at_zone_boundary_cm-1": {"q = (0, 0, 1)": [35, 35, 85, 85, 86, 86, 89, 89, 106, 106, 118, 118, 120, 120, 125, 125, 163, 163, 164, 164, 190, 190, 190, 190, 195, 195, 217, 217, 219, 219, 227, 227, 227, 227, 238, 238, 240, 240, 242, 242, 262, 262, 280, 280, 294, 294, 301, 301, 316, 316, 319, 319, 324, 324, 331, 331, 340, 340, 349, 349, 355, 355, 362, 362, 372, 372, 382, 382, 390, 390, 397, 397, 412, 412, 431, 431, 449, 449, 452, 452, 454, 454, 454, 454, 467, 467, 487, 487, 497, 497, 517, 517, 531, 531, 541, 541, 547, 547, 551, 551, 574, 574, 580, 580, 606, 606, 606, 606, 656, 656, 666, 666, 671, 671, 683, 683, 693, 693, 696, 696, 696, 696, 723, 723, 738, 738, 752, 752, 760, 760, 776, 776, 1018, 1018, 1024, 1024, 1027, 1027, 1047, 1047, 1289, 1289, 1307, 1307, 1307, 1307, 1316, 1316, 1354, 1354, 1371, 1371, 1428, 1428, 1454, 1454], "q = (1/2, 0, 1/2)": [37, 50, 69, 75, 77, 85, 96, 97, 109, 111, 113, 121, 122, 129, 137, 142, 151, 158, 165, 168, 181, 186, 186, 195, 199, 205, 206, 206, 207, 211, 216, 219, 233, 235, 238, 240, 244, 245, 255, 256, 256, 263, 272, 280, 282, 288, 297, 299, 305, 306, 308, 316, 320, 330, 333, 335, 342, 349, 350, 352, 353, 353, 370, 372, 380, 384, 386, 392, 396, 398, 401, 402, 405, 419, 419, 429, 430, 436, 436, 438, 442, 456, 457, 457, 475, 484, 495, 499, 503, 507, 512, 518, 523, 523, 532, 541, 543, 543, 543, 561, 565, 578, 586, 589, 594, 602, 603, 617, 646, 659, 660, 670, 671, 678, 680, 681, 684, 693, 695, 697, 698, 705, 723, 724, 747, 750, 750, 750, 757, 761, 768, 772, 1017, 1019, 1019, 1028, 1031, 1032, 1041, 1045, 1286, 1288, 1301, 1308, 1310, 1312, 1314, 1316, 1354, 1356, 1361, 1379, 1399, 1428, 1455, 1479], "q = (1/2, 1/2, 0)": [50, 50, 75, 75, 79, 79, 102, 102, 110, 110, 118, 118, 131, 131, 148, 148, 156, 156, 163, 163, 180, 180, 186, 186, 196, 196, 213, 213, 221, 221, 221, 221, 227, 227, 237, 237, 242, 242, 247, 247, 260, 260, 271, 271, 276, 276, 298, 298, 311, 311, 323, 323, 328, 328, 337, 337, 339, 339, 345, 345, 352, 352, 368, 368, 374, 374, 394, 394, 404, 404, 406, 406, 411, 411, 425, 425, 430, 430, 440, 440, 446, 446, 451, 451, 490, 490, 491, 491, 501, 501, 508, 508, 530, 530, 534, 534, 544, 544, 558, 558, 566, 566, 586, 586, 607, 607, 615, 615, 649, 649, 670, 670, 676, 676, 678, 678, 688, 688, 696, 696, 703, 703, 726, 726, 744, 744, 753, 753, 758, 758, 767, 767, 1020, 1020, 1025, 1025, 1027, 1027, 1044, 1044, 1288, 1288, 1305, 1305, 1308, 1308, 1323, 1323, 1352, 1352, 1376, 1376, 1414, 1414, 1462, 1462]}, "dispersion_cm-1": {"(ζ, 0, 0)": {"ζ = 0": [0, 0, 0, 67, 71, 84, 84, 93, 106, 106, 111, 112, 127, 134, 141, 142, 159, 160, 163, "…", 1361, 1389, 1398, 1429, 1429, 1483], "ζ = 1/2*": [40, 48, 60, 79, 79, 85, 87, 94, 110, 112, 116, 122, 125, 128, 132, "…", 1382, 1409, 1429, 1441, 1473], "ζ = 1": [35, 35, 85, 85, 86, 86, 89, 89, 106, 106, 118, 118, 120, 120, 125, 125, 163, 163, 164, 164, 190, 190, 190, 190, 195, 195, 217, 217, 219, 219, "…", 1316, 1316, 1354, 1354, 1371, 1371, 1428, 1428, 1454, 1454]}, "(ζ, ζ, 0)": {"ζ = 0": [0, 0, 0, 67, 71, 84, 84, 93, 106, 106, 111, 112, 127, 134, 141, 142, 159, 160, 163, "…", 1361, 1389, 1398, 1429, 1429, 1483], "ζ = 1/4*": [34, 47, 62, 62, 79, 83, 84, 97, 105, 112, 116, 118, 128, 128, 140, 140, "…", 1386, 1403, 1425, 1440, 1478], "ζ = 1/2": [50, 50, 75, 75, 79, 79, 102, 102, 110, 110, 118, 118, 131, 131, 148, 148, 156, 156, 163, 163, 180, 180, 186, 186, 196, 196, 213, 213, 221, 221, "…", 1323, 1323, 1352, 1352, 1376, 1376, 1414, 1414, 1462, 1462]}, "(0, 0, ζ)": {"ζ = 0": [0, 0, 0, 67, 67, 84, 84, 93, 106, 106, 111, 112, 127, 127, 134, 142, 159, 159, 163, 175, 177, 185, "…", 1360, 1389, 1428, 1429, 1429, 1483], "ζ = 1/2*": [45, 45, 75, 76, 76, 76, 85, 85, 103, 103, 113, 116, 123, 123, 126, 144, 155, 155, 171, 175, 181, 181, "…", 1355, 1355, 1380, 1428, 1428, 1433, 1483], "ζ = 1": [35, 35, 85, 85, 86, 86, 89, 89, 106, 106, 118, 118, 120, 120, 125, 125, 163, 163, 164, 164, 190, 190, 190, 190, 195, 195, 217, 217, 219, 219, "…", 1316, 1316, 1354, 1354, 1371, 1371, 1428, 1428, 1454, 1454]}}, "density_of_states": {"bin_width_cm-1": 100, "percent_of_modes": [5, 11, 14, 15, 12, 10, 11, 7, 0, 0, 5, 0, 1, 6, 3]}, "mean_frequency_cm-1": 529, "mean_frequency_by_element_cm-1": {"Al": 442, "Sn": 127, "B": 929, "O": 550, "F": 354}, "debye_temperature_of_the_mean_frequency_K": 1015, "widest_gap_cm-1": 236, "branch_groups": [{"branches": 108, "range_cm-1": [0, 635], "kinetic_energy_percent": {"O": 41, "F": 22, "Al": 21, "Sn": 11}}, {"branches": 14, "range_cm-1": [645, 715], "kinetic_energy_percent": {"O": 59, "B": 35}}, {"branches": 2, "range_cm-1": [723, 726], "kinetic_energy_percent": {"B": 69, "O": 28}}, {"branches": 8, "range_cm-1": [738, 778], "kinetic_energy_percent": {"O": 82}}, {"branches": 8, "range_cm-1": [1013, 1048], "kinetic_energy_percent": {"O": 97}}, {"branches": 2, "range_cm-1": [1284, 1289], "kinetic_energy_percent": {"B": 69, "O": 30}}, {"branches": 6, "range_cm-1": [1300, 1329], "kinetic_energy_percent": {"B": 70, "O": 29}}, {"branches": 4, "range_cm-1": [1352, 1389], "kinetic_energy_percent": {"B": 75, "O": 25}}, {"branches": 4, "range_cm-1": [1398, 1484], "kinetic_energy_percent": {"B": 70, "O": 29}}], "zero_point_energy_meV_per_atom": 98.4, "vibrational_free_energy_meV_per_atom": {"50 K": 98, "100 K": 97, "200 K": 91, "298 K": 79, "600 K": 12, "1000 K": -127}, "vibrational_entropy_J_per_K_mol_atoms": {"50 K": 0.9, "100 K": 3.2, "200 K": 9.0, "298 K": 14.4, "600 K": 27.5, "1000 K": 38.9}, "isochoric_heat_capacity_J_per_K_mol_atoms": {"50 K": 1.8, "100 K": 5.4, "200 K": 11.7, "298 K": 15.7, "600 K": 21.2, "1000 K": 23.4}, "isochoric_specific_heat_at_298_K_J_per_g_K": 0.621, "mean_on_site_force_constant_N_per_m": {"Al": 355, "Sn": 163, "B": 668, "O": 390, "F": 169}, "rms_displacement_along_one_axis_at_298_K_Å": {"Al": 0.071, "Sn": 0.089, "B": 0.074, "O": 0.085, "F": 0.091}, "rms_displacement_along_one_axis_at_0_K_Å": {"Al": 0.043, "Sn": 0.038, "B": 0.051, "O": 0.055, "F": 0.057}, "rms_displacement_by_axis_at_298_K_Å": {"Al": {"c": 0.077, "perpendicular to c": 0.068}, "Sn": {"c": 0.069, "perpendicular to c": 0.098}, "B": {"c": 0.078, "perpendicular to c": 0.072}, "O": {"c": 0.092, "perpendicular to c": 0.082}, "F": {"c": 0.093, "perpendicular to c": 0.09}}}, "structure": {"origin_choice": 2, "cell": {"a": 11.868, "c": 10.301}, "sites": [["Al", "16f", 0.1229, 0, 0], ["Sn", "8e", 0, 0.25, 0.1565], ["B", "16h", 0, 0.0851, 0.7761], ["O", "16h", 0, 0.0138, 0.8801], ["O", "32i", 0.0957, 0.1276, 0.72], ["F", "16g", 0.2294, 0.4794, 0.875]], "relaxed_in": "r²SCAN", "starting_structure": "a measured one from the Crystallography Open Database"}, "ground_state": {"method": "r²SCAN", "program": "dft", "energy_above_hull_meV_per_atom": 0, "magnetic_order": "none"}, "notes_on_the_results": {"notes": ["The optical frequencies at Γ are without the shift of the longitudinal modes, which takes none above the highest.", "The zone's boundary is listed only where a wave doubles the cell. The softest mode there has 59% of its kinetic energy on Sn, 17% on O, 12% on Al and 10% on F. Sn moves furthest."]}, "run_times": {"this_property": ["r²SCAN single point (52 atoms, 24 k-points): 47 s on 4 vCPUs (AMD EPYC).", "r²SCAN single point, 97 runs: from 20 s (52 atoms, 24 k-points) to 2.1 min (104 atoms, 12 k-points) on 16 vCPUs, summing to 67 min.", "r²SCAN DFPT permittivity and Born charges with their ground state (52 atoms, 3×3×3 k-mesh, further k-points of its own for the field's response): 30 s on 16 vCPUs (AMD EPYC).", "phonopy, phonon spectrum and thermal properties from given force constants (52 atoms): 11 s on 4 vCPUs (AMD EPYC).", "phonopy, phonon density of states from given force constants (52 atoms): 5 s on 4 vCPUs (AMD EPYC).", "phonopy, phonon dispersion from given force constants (52 atoms): 3 s on 4 vCPUs (AMD EPYC).", "Together these used 18 vCPU-hours."]}}